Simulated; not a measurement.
{"formula": "La2MgCrO6", "space_group": "P-1", "property": "orbital make-up of the electronic states", "method": {"name": "r²SCAN+U (U = 1 eV on Cr), with Löwdin's projections of the states", "program": "our DFT code", "known_error": "In our tests on eleven compounds of Cr to Ni, VASP's U, which acts on other orbitals than our DFT code's, gave the d states 1 to 9 points more of the valence edge, in one made the lowest empty state another band's, and moved the d states' centre up by up to 0.4 eV and the anion's p down by up to 0.6 in the five where those were compared, while another choice of orbitals often changes a share by 10 to 60% of itself."}, "notes": ["Our DFT code projects the states on free atoms' orbitals, made orthogonal by Löwdin's method, and our own script averages over energy, so counts and shares are approximate.", "A shell's centre is the mean energy of the middle 80% of its filled states, over all its element's atoms, and its marks are the means around their 10% and 90% points. Its count includes its share of the bonds, so a formally empty shell has one too.", "What a shell has below the lowest energy that is counted, as in the 2s bands of N, O and F, is left out, so its count can be short.", "Energies are from the valence-band top, and states are counted down to −12 eV. A shell may have gaps between its marks, so its centre is a mean and needn't be a level. Weight in a distant band can pull a mark far out, and the centre too.", "The U lowers the filled states of the shell that it acts on and raises the empty ones, so these figures depend on its size.", "The shares of the highest filled and the lowest empty state are means over any states that are degenerate with them. Those within 0.3 eV can differ, since a flatter band nearby can outweigh that state.", "The rest of the states lies in shells that aren't named, such as most elements' outer s, or in no orbital, as between the atoms. Most metals' empty p shells aren't projected on, so their neighbours' counts and shares take in part of that weight.", "The d shell of La is wide enough to take in part of the neighbours' states, so its weight in the filled states can be too high.", "The f shell of La is empty in the free atom, so its count is mixed in from other states, and its weight in the filled states depends much on the projection.", "The remaining notes are on the crystal's structure and ground state.", "r²SCAN+U can choose the wrong magnetic order, or give one to a crystal that really has none.", "With a U, an order of the d orbitals can distort a crystal far more than it really does."], "caution": "The crystal's structure or ground state is in some doubt; see the notes after the results.", "values": {"filled_shells": {"La 5d": {"electrons_per_atom": 1.1, "centre_eV": -3.02, "lower_mark_eV": -4.7, "upper_mark_eV": -1.1}, "La 4f": {"electrons_per_atom": 0.2, "centre_eV": -2.11, "lower_mark_eV": -4.1, "upper_mark_eV": -0.9}, "Cr 3d": {"electrons_per_atom": 3.9, "centre_eV": -3.02, "lower_mark_eV": -4.8, "upper_mark_eV": -0.1}, "O 2p": {"electrons_per_atom": 4.9, "centre_eV": -2.54, "lower_mark_eV": -4.5, "upper_mark_eV": -0.9}}, "shares_within_0.3_eV_of_the_valence_band_top_percent": {"Cr 3d": 48, "O 2p": 43, "La 5d": 4, "La 4f": 1, "the rest": 4}, "shares_within_0.3_eV_of_the_conduction_band_bottom_percent": {"Cr 3d": 68, "O 2p": 24, "La 5d": 4, "La 4f": 1, "the rest": 4}, "shares_of_the_highest_filled_state_percent": {"O 2p": 49, "Cr 3d": 44, "La 5d": 3, "La 4f": 1, "the rest": 3}, "shares_of_the_lowest_empty_state_percent": {"Cr 3d": 71, "O 2p": 19, "La 5d": 5, "La 4f": 1, "the rest": 4}}, "structure": {"cell": {"a": 5.44, "b": 5.469, "c": 5.502, "alpha": 60.39, "beta": 60.67, "gamma": 89.81}, "sites": [["La", "2i", 0.2437, 0.743, 0.5056], ["Mg", "1a", 0, 0, 0], ["Cr", "1e", 0.5, 0.5, 0], ["O", "2i", 0.2147, 0.2995, 0.0047], ["O", "2i", 0.2215, 0.2982, 0.4896], ["O", "2i", 0.334, 0.8133, 0.9313]], "relaxed_in": "r²SCAN+U (U = 1 eV on Cr)", "starting_structure": "a calculated one from the Materials Project"}, "ground_state": {"method": "r²SCAN+U", "program": "our DFT code", "energy_above_hull_meV_per_atom": 0, "magnetic_order": "antiferromagnetic"}, "notes_on_the_results": {"notes": ["The remaining notes are on the crystal's structure and ground state.", "The crystal's relaxation began in space group R-3 with 10 atoms in the primitive cell, and didn't keep that symmetry.", "The electrons with a U may settle in several states, and this is the lowest that a search found in this cell.", "In our tests on oxides of tetravalent or pentavalent Cr, so narrow a gap in r²SCAN with a U was typically a quarter of HSE06's. So it may be several times too narrow, though the only one that we could set against measurement was too wide."]}, "run_times": {"this_property": ["Our DFT code, r²SCAN+U single point with density of states (20 atoms, 144 k-points, 700-point k-mesh for the density of states, spin-polarised): 83 s on 16 vCPUs (AMD EPYC)."]}}